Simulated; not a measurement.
{"formula": "ScZrZnIn", "space_group": "Pmmm", "property": "electric field gradients and quadrupole couplings", "method": {"name": "r²SCAN", "program": "dft", "known_error": "In our tests on 74 crystals, none a known magnet or with a U, 83 quadrupole couplings lay typically 10% from the measured ones, but small ones can be far off, and in four salts with nearly degenerate d orbitals Fe's Mössbauer splittings were mostly 1.6 to 3 times too large."}, "notes": ["The gradients are for atoms at rest. Vzz is the tensor's principal value of largest size. A coupling is the size of eQVzz/h, for the isotope's tabulated quadrupole moment Q (Stone, IAEA, INDC(NDS)-0833, 2021).", "Spin–orbit coupling is left out, which can move the gradients at and beside In. In our tests it moved some heavy elements' by next to nothing, and Bi's in Bi₂Se₃ by over half.", "The gradients are those of the magnetic state, whose order, uneven filling of the orbitals or slight distortion can give a site a gradient or an asymmetry that the structure's symmetry forbids. Where it makes a site's atoms differ, the largest is given. An NQR line leaves out the hyperfine field of that order, which would split it.", "The remaining notes are on the crystal's structure and ground state.", "r²SCAN can give a metal moments that are too large, or that the real one lacks, and can choose the wrong order."], "caution": "Some of these results are doubtful; see the notes after them.", "values": {"sites": {"Sc": {"Vzz_1e21_V_per_m2": 2.02, "asymmetry": 0.22, "isotope": "45Sc", "quadrupole_coupling_size_MHz": 10.7, "highest_NQR_line_MHz": 2.29}, "Zr": {"Vzz_1e21_V_per_m2": -1.13, "asymmetry": 0.93, "isotope": "91Zr", "quadrupole_coupling_size_MHz": 4.81, "highest_NQR_line_MHz": 1.29}, "Zn": {"Vzz_1e21_V_per_m2": -5.09, "asymmetry": 0.51, "isotope": "67Zn", "quadrupole_coupling_size_MHz": 15.0, "highest_NQR_line_MHz": 4.3}, "In": {"Vzz_1e21_V_per_m2": -11.0, "asymmetry": 0.55, "Vzz_axis": "along a", "isotope": "115In", "quadrupole_coupling_size_MHz": 205, "highest_NQR_line_MHz": 33.3}}}, "structure": {"cell": {"a": 4.19, "b": 4.405, "c": 4.411}, "sites": [["Sc", "1a", 0, 0, 0], ["Zr", "1g", 0, 0.5, 0.5], ["Zn", "1f", 0.5, 0.5, 0], ["In", "1d", 0.5, 0, 0.5]], "relaxed_in": "r²SCAN", "starting_structure": "a calculated one from the Alexandria database"}, "ground_state": {"method": "r²SCAN", "program": "dft", "energy_above_hull_meV_per_atom": 48, "magnetic_order": "antiferromagnetic", "kind_of_order_is_decided_in_this_method": false}, "notes_on_the_results": {"notes": ["By Löwdin's projections, In's p orbital along the axis of Vzz holds 0.97 electrons, and the two across it 0.97 each on average. These counts move charge from anions to cations, so they compare only between sites with like neighbours, and to about 0.03 electron. In our tests an imbalance of under 0.2 electron followed the gradient poorly.", "At Sc, Zr and Zn, a coarser mesh of k-points may change the gradient by up to a quarter, or by 0.04 × 10²¹ V/m² where it is small.", "Where the asymmetry is near 1, Vzz's sign and axis say little.", "The remaining notes are on the crystal's structure and ground state.", "The magnetic order is undecided, since the lowest states are too close to rank with confidence."]}, "run_times": {"this_property": ["r²SCAN single point with electric field gradients, 2 runs (8 atoms, spin-polarised): 32 s (1,188 k-points) and 50 s (2,366 k-points) on 16 vCPUs (AMD EPYC).", "r²SCAN single point (8 atoms, 1,320 k-points, spin-polarised): 39 s on 16 vCPUs (AMD EPYC).", "Together these used 32 vCPU-minutes."]}}